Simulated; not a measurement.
{"formula": "CsZn2(BO3)Cl2", "space_group": "R32", "property": "Seebeck coefficient against doping and temperature", "of": {"carriers": "electrons"}, "method": {"name": "Boltzmann equation at a constant relaxation time, on HSE06's bands with spin–orbit coupling, as our own script fitted them to its levels and r²SCAN's", "program": "The DFT code and BoltzTraP2 26.3.1", "known_error": "In our only tests with gaps over 1 eV in r²SCAN, on three oxides and TiCoSb, whose gaps reach 2.2 eV, it fell short of all 14 measured coefficients, typically by a third. Our checks add no k-points between the lines that a note describes, so a value can occasionally be off by several times what they show, above all where many bands cross near an edge, as in a supercell."}, "notes": ["Each mass is that of one parabolic band with as many electrons and the same conductivity or Seebeck coefficient.", "The values without an axis are for grains of all orientations side by side.", "While one sign of carrier conducts, the coefficient depends on how the relaxation time changes with energy, and not on its length. The second set of values has scattering in proportion to the density of states, which in doped crystals missed measurements by more, nearly always falling short, and sometimes had the wrong sign.", "The highest power factor is sought among the dopings of 10¹⁷ to 10²¹ per cm³ that give the coefficient the carriers' own sign, and leave the Fermi level within 0.5 eV of the gap.", "Doping only moves the Fermi level in the static crystal's bands, which is crude at 10²¹ per cm³. Phonon drag and polarons are left out, and whether the crystal can be so doped or so heated isn't calculated.", "The remaining notes are on the crystal's structure and ground state.", "The gap in r²SCAN is typically 20 to 30% too narrow, by our tests."], "caution": "Some of these results are doubtful; see the notes after them.", "structure": {"cell": {"a": 4.992, "c": 28.923}, "sites": [["Cs", "3a", 0, 0, 0], ["Zn", "6c", 0, 0, 0.1905], ["B", "3b", 0, 0, 0.5], ["O", "9e", 0.2755, 0, 0.5], ["Cl", "6c", 0, 0, 0.2687]], "relaxed_in": "r²SCAN", "starting_structure": "a calculated one from the Open Quantum Materials Database"}, "values": {"net_doping_per_cm3": [1e+18, 1e+19, 1e+20, 1e+21], "seebeck_coefficient_microvolt_per_K": {"300 K": [-398, -208, -66, null], "600 K": [-488, -292, -120, null], "900 K": [-540, -344, -160, null]}, "seebeck_coefficient_with_scattering_by_density_of_states_microvolt_per_K": {"300 K": [-354, -167, -41, null], "600 K": [-440, -246, -83, null], "900 K": [-491, -295, -116, null]}, "seebeck_coefficient_by_axis_microvolt_per_K": {"a": {"300 K": [-398, -208, -66, null], "600 K": [-488, -293, -120, null], "900 K": [-542, -345, -163, null]}, "c": {"300 K": [-398, -207, -65, null], "600 K": [-487, -292, -118, null], "900 K": [-537, -340, -155, null]}}, "conductivity_over_relaxation_time_1e18_per_ohm_m_s": {"300 K": [0.058, 0.58, 5.5, null], "600 K": [0.057, 0.56, 5.4, null], "900 K": [0.055, 0.54, 5.3, null]}, "conductivity_over_relaxation_time_by_axis_1e18_per_ohm_m_s": {"a": {"300 K": [0.059, 0.59, 5.6, null], "600 K": [0.057, 0.57, 5.5, null], "900 K": [0.056, 0.55, 5.4, null]}, "c": {"300 K": [0.057, 0.57, 5.4, null], "600 K": [0.055, 0.55, 5.3, null], "900 K": [0.053, 0.53, 5.0, null]}}, "fermi_level_above_the_conduction_band_bottom_eV": {"300 K": [-0.05, 0.02, 0.16, null], "600 K": [-0.16, -0.04, 0.14, null], "900 K": [-0.29, -0.11, 0.12, null]}, "conductivity_mass_in_electron_masses": {"300 K": [0.48, 0.49, 0.51, null], "600 K": [0.5, 0.5, 0.52, null], "900 K": [0.52, 0.52, 0.54, null]}, "seebeck_mass_in_electron_masses": {"300 K": [0.48, 0.48, 0.48, null], "600 K": [0.48, 0.48, 0.48, null], "900 K": [0.48, 0.48, 0.48, null]}, "highest_power_factor_over_relaxation_time_1e10_W_per_m_K2_s": {"300 K": 2.8, "600 K": 7.8, "900 K": 14}, "doping_at_that_power_factor_per_cm3": {"300 K": 3e+19, "600 K": 8e+19, "900 K": 1e+20}, "seebeck_coefficient_at_that_power_factor_microvolt_per_K": {"300 K": -130, "600 K": -137, "900 K": -142}, "gap_of_these_bands_eV": 5.63}, "ground_state": {"method": "r²SCAN", "program": "dft", "energy_above_hull_meV_per_atom": 11, "magnetic_order": "none"}, "notes_on_the_results": {"notes": ["The bands are r²SCAN's, corrected by a fit to HSE06's own levels at 47 k-points. Near the edges the fit misses a point that is left out of it by about 5 meV, on average.", "The bands have a gap of 5.63 eV, against a gap of 4.40 eV in r²SCAN with spin–orbit coupling.", "Within 0.3 eV of their bottom, the conduction bands have minima at Γ (one valley).", "The sums count the calculated bands' states within 1.2 eV of the band edges, with BoltzTraP2's limit on the Fermi function's argument (fd._FD_XMAX) set to 60. For the second set, our script finds the mean squared velocity at each energy in bins of 0.005 meV, on up to eight randomly shifted k-meshes.", "BoltzTraP2 interpolated the bands from 563 k-points that symmetry leaves distinct, and misses further points near the edges by about 1 meV. The crystal's lattice planes lie up to 9.6 Å apart, so each k-point near a band edge was put on a line of 16 across the zone, at right angles to those planes. As a check, the sums were repeated with lines of half as many, and with a Fourier series that is smoother from one line to the next, each time with other random shifts. That changes the given tables of Seebeck coefficients and conductivities by 1% or less, with a coefficient's size taken as at least 86 μV/K and at most 500.", "A null Seebeck coefficient at one doping is where the Fermi level would lie over 0.5 eV beyond the gap, which wasn't calculated."]}, "run_times": {"this_property": ["r²SCAN+SOC single point with band energies, 2 runs (9 atoms, 49 k-points): 12 s (bands at 32 k-points) and 56 s (bands at 105 k-points) on 16 vCPUs (Intel Xeon).", "r²SCAN+SOC single point with band energies, 3 runs (9 atoms, 49 k-points): from 22 s (bands at 3 k-points) to 29 s (bands at 9 k-points) on 4 vCPUs (Intel Xeon), summing to 78 s.", "Gaussian-process model of a hybrid's correction to the bands, 3 runs: 1 to 2 s each on 4 vCPUs (AMD EPYC), summing to 5 s.", "HSE06+SOC single point with band energies, 2 runs (9 atoms, 32 k-points, light settings): 2.0 min (bands at 22 k-points) and 4.5 min (bands at 17 k-points) on 16 vCPUs.", "r²SCAN+SOC single point with band energies, 3 runs (9 atoms, 49 k-points, bands at 159 k-points): 37 to 40 s each on 16 vCPUs (Intel Xeon), summing to 1.9 min.", "BoltzTraP2, band interpolation and Boltzmann transport, 3 runs (9 atoms, 20 bands): from 39 s to 53 s (both of those: 563 irreducible k-points) on 4 vCPUs, summing to 2.3 min.", "BoltzTraP2, band interpolation and search for valleys (9 atoms, 20 bands, 92 irreducible k-points): 4 s on 4 vCPUs (AMD EPYC).", "Together these used 2.8 vCPU-hours."]}}